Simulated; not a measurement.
{"formula": "Cu2AlS3", "space_group": "Cc", "property": "plasma frequency and Fermi velocity", "method": {"name": "r²SCAN", "program": "The DFT code and BoltzTraP2 26.3.1", "known_error": "In our tests on 28 metals, its plasma frequencies missed the measured ones by 13% in the median and were mostly too high, most of all in the magnets Fe and FeSn, at 1.7 and 2.6 times the measured."}, "notes": ["BoltzTraP2 interpolated the bands from 286 irreducible k-points. The sums over the Fermi surface are at 300 K, without spin–orbit coupling. The plasma frequency is Drude's, unscreened. All electrons are taken to have one mean free path λ, which isn't calculated. Correlations that make electrons heavier are left out."], "values": {"plasma_frequency_eV": 2.43, "rms_fermi_velocity_1e5_m_per_s": 2.72, "resistivity_times_mean_free_path_1e-16_ohm_m2": 24.0, "lowest_plasma_frequency_eV": 2.07, "highest_plasma_frequency_eV": 2.88, "resistivity_times_mean_free_path_along_best_axis_1e-16_ohm_m2": 16.8, "resistivity_times_mean_free_path_along_worst_axis_1e-16_ohm_m2": 33.4}, "structure": {"cell": {"a": 6.46, "b": 11.163, "c": 6.399, "beta": 109.7}, "sites": [["Cu", "4a", 0, 0.083, 0], ["Cu", "4a", 0.0138, 0.249, 0.502], ["Al", "4a", 0.0166, 0.4147, 0.0103], ["S", "4a", 0.385, 0.0814, 0.1309], ["S", "4a", 0.3864, 0.2499, 0.6276], ["S", "4a", 0.386, 0.4155, 0.127]], "relaxed_in": "r²SCAN", "starting_structure": "a calculated one from the Alexandria database"}, "ground_state": {"method": "r²SCAN", "program": "dft", "energy_above_hull_meV_per_atom": 3, "magnetic_order": "none"}, "notes_on_the_results": {"notes": ["The plasma frequency is 2.88 eV at 3° from c, 2.28 at 3° from the normal to the bc plane and 2.07 along b, with a root mean square of 2.43. On their own k-mesh, these sums have 0.56 states per eV and atom at the Fermi level.", "The resistivity times λ is 16.8 × 10⁻¹⁶ Ω m² at 2° from c, 28.1 at 2° from the normal to the bc plane and 33.4 along b, with a harmonic mean of 24.0."]}, "run_times": {"this_property": ["r²SCAN single point with band energies, 3 runs (12 atoms, 6×6×6 k-mesh): from 17 s (bands at 116 k-points) to 32 s (bands at 320 k-points) on 16 vCPUs (AMD EPYC), summing to 75 s.", "BoltzTraP2, band interpolation and Boltzmann transport, 2 runs (12 atoms, 5 bands): 2 s (286 irreducible k-points) and 3 s (116 irreducible k-points) on 4 vCPUs (AMD EPYC).", "Together these used 20 vCPU-minutes."]}}